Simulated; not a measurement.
{"formula": "Rb2HgSnTe4", "space_group": "I-42m", "property": "Seebeck coefficient against doping and temperature", "of": {"carriers": "holes"}, "method": {"name": "Boltzmann equation at a constant relaxation time, on HSE06's bands with spin–orbit coupling, as our own script fitted them to its levels and r²SCAN's", "program": "The DFT code and BoltzTraP2 26.3.1", "known_error": "In our tests on 16 doped crystals with gaps under 1 eV in r²SCAN, it missed 66 measured coefficients by 20 μV/K in the median, and nine in ten by under 70."}, "notes": ["BoltzTraP2 interpolated the bands from 106 k-points that symmetry leaves distinct, and misses further points near the edges by about 2 meV.", "Each mass is that of one parabolic band with as many holes and the same conductivity or Seebeck coefficient. Those are of the holes alone, and count the undoped crystal's own among them.", "The values without an axis are for grains of all orientations side by side.", "While one sign of carrier conducts, the coefficient depends on how the relaxation time changes with energy, and not on its length. The second set of values has scattering in proportion to the density of states, which in doped crystals missed measurements by more, nearly always falling short, and sometimes had the wrong sign.", "The highest power factor is sought among the dopings of 10¹⁷ to 10²¹ per cm³ that give the coefficient the carriers' own sign, and leave the Fermi level within 0.5 eV of the gap.", "Doping only moves the Fermi level in the static crystal's bands, which is crude at 10²¹ per cm³. Phonon drag and polarons are left out, and whether the crystal can be so doped or so heated isn't calculated.", "The remaining notes are on the crystal's structure and ground state.", "Without spin–orbit coupling, a narrow gap in r²SCAN+rVV10 of a compound of Sb, Te, Hg or Tl can be too wide as well as too narrow.", "With spin–orbit coupling a gap in r²SCAN+rVV10 is usually too narrow, so it needn't be nearer the real one than the gap without."], "caution": "Some of these results are doubtful; see the notes after them.", "structure": {"cell": {"a": 8.789, "c": 7.418}, "sites": [["Rb", "4c", 0, 0.5, 0], ["Hg", "2a", 0, 0, 0], ["Sn", "2b", 0, 0, 0.5], ["Te", "8i", 0.1726, 0.1726, 0.2615]], "relaxed_in": "r²SCAN+rVV10", "starting_structure": "a measured one from the Crystallography Open Database"}, "values": {"net_doping_per_cm3": [1e+18, 1e+19, 1e+20, 1e+21], "seebeck_coefficient_microvolt_per_K": {"300 K": [513, 322, 165, 48], "600 K": [635, 438, 249, 86], "900 K": [620, 491, 296, 116]}, "seebeck_coefficient_with_scattering_by_density_of_states_microvolt_per_K": {"300 K": [406, 219, 96, 19], "600 K": [544, 349, 174, 36], "900 K": [170, 408, 225, 58]}, "seebeck_coefficient_by_axis_microvolt_per_K": {"a": {"300 K": [498, 307, 156, 47], "600 K": [626, 429, 242, 82], "900 K": [605, 484, 290, 111]}, "c": {"300 K": [543, 350, 179, 48], "600 K": [650, 452, 259, 90], "900 K": [639, 500, 304, 121]}}, "conductivity_over_relaxation_time_1e18_per_ohm_m_s": {"300 K": [0.027, 0.26, 2.5, 24], "600 K": [0.025, 0.25, 2.4, 22], "900 K": [0.024, 0.22, 2.2, 19]}, "conductivity_over_relaxation_time_by_axis_1e18_per_ohm_m_s": {"a": {"300 K": [0.027, 0.26, 2.2, 20], "600 K": [0.022, 0.22, 2.1, 18], "900 K": [0.021, 0.19, 1.9, 15]}, "c": {"300 K": [0.027, 0.27, 2.9, 32], "600 K": [0.03, 0.3, 3.0, 29], "900 K": [0.03, 0.29, 2.8, 25]}}, "undoped_seebeck_coefficient_microvolt_per_K": {"600 K": -481, "900 K": -330}, "undoped_seebeck_coefficient_with_scattering_by_density_of_states_microvolt_per_K": {"600 K": -836, "900 K": -568}, "undoped_seebeck_coefficient_by_axis_microvolt_per_K": {"a": {"600 K": -511, "900 K": -359}, "c": {"600 K": -429, "900 K": -280}}, "undoped_conductivity_over_relaxation_time_1e18_per_ohm_m_s": {"600 K": 0.00024, "900 K": 0.012}, "undoped_conductivity_over_relaxation_time_by_axis_1e18_per_ohm_m_s": {"a": {"600 K": 0.00023, "900 K": 0.011}, "c": {"600 K": 0.00027, "900 K": 0.013}}, "undoped_carriers_of_each_sign_per_cm3": {"600 K": 2200000000000000.0, "900 K": 1.2e+17}, "fermi_level_below_the_valence_band_top_eV": {"300 K": [-0.08, -0.02, 0.06, 0.24], "600 K": [-0.23, -0.11, 0.02, 0.23], "900 K": [-0.41, -0.23, -0.05, 0.19]}, "conductivity_mass_in_electron_masses": {"300 K": [1.1, 1.1, 1.1, 1.2], "600 K": [1.1, 1.1, 1.2, 1.3], "900 K": [1.3, 1.3, 1.3, 1.5]}, "seebeck_mass_in_electron_masses": {"300 K": [1.2, 1.2, 1.5, 1.6], "600 K": [1.5, 1.5, 1.6, 1.5], "900 K": [1.5, 1.5, 1.5, 1.4]}, "highest_power_factor_over_relaxation_time_1e10_W_per_m_K2_s": {"300 K": 7.9, "600 K": 20, "900 K": 29}, "doping_at_that_power_factor_per_cm3": {"300 K": 3e+20, "600 K": 4e+20, "900 K": 5e+20}, "seebeck_coefficient_at_that_power_factor_microvolt_per_K": {"300 K": 110, "600 K": 146, "900 K": 167}, "gap_of_these_bands_eV": 1.0}, "ground_state": {"method": "r²SCAN+rVV10", "program": "dft", "energy_above_hull_meV_per_atom": 0, "magnetic_order": "none"}, "notes_on_the_results": {"notes": ["The bands are r²SCAN's, corrected by a fit to HSE06's own levels at 36 k-points. Near the edges the fit misses a point that is left out of it by about 4 meV, on average.", "The bands have a gap of 1.00 eV, against a gap of 0.61 eV in r²SCAN with spin–orbit coupling.", "Within 0.3 eV of their top, the valence bands have maxima at Γ (one valley) and at Γ (one valley, 0.08 eV lower).", "The undoped crystal's own electrons and holes change the coefficient by 10 μV/K or more up to 10¹⁸ per cm³ at 900 K, and the second set's often at heavier doping and lower temperature too. Those values hang on the gap, and on giving electrons and holes the same relaxation time.", "The undoped values hang on the gap, and the coefficient above all on the assumption that electrons and holes have the same relaxation time. At 600 K they hold only for a perfect crystal, since a real one's defects can outnumber so few carriers. At 600 K the coefficient can be tens of μV/K off, since the sums count no state over 18 kT from the Fermi level. At 300 K the gap is too wide for the sums to give them."]}, "run_times": {"this_property": ["r²SCAN single point, 2 runs (8 atoms): 11 s (32 k-points) and 14 s (5×5×5 k-mesh) on 4 vCPUs (AMD EPYC).", "r²SCAN single point with band energies, 3 runs (8 atoms, 32 k-points): from 11 s (bands at 9 k-points) to 20 s (bands at 38 k-points) on 4 vCPUs (AMD EPYC), summing to 43 s.", "r²SCAN+SOC single point with band energies, 3 runs (8 atoms, 32 k-points): from 12 s (bands at 18 k-points) to 26 s (bands at 94 k-points) on 16 vCPUs (AMD EPYC), summing to 54 s.", "r²SCAN+SOC single point with band energies (8 atoms, 32 k-points, bands at 6 k-points): 25 s on 4 vCPUs (Intel Xeon).", "Gaussian-process model of a hybrid's correction to the bands, 3 runs: 2 to 3 s each on 4 vCPUs (AMD EPYC), summing to 7 s.", "HSE06+SOC single point with band energies, 3 runs (8 atoms, 3×3×3 k-mesh, light settings): from 74 s (bands at 9 k-points) to 2.3 min (bands at 12 k-points) on 16 vCPUs (AMD EPYC), summing to 4.9 min.", "BoltzTraP2, band interpolation and Boltzmann transport (8 atoms, 12 bands, 106 irreducible k-points): 7 s on 4 vCPUs (AMD EPYC).", "BoltzTraP2, band interpolation and search for valleys (8 atoms, 12 bands, 106 irreducible k-points): 4 s on 4 vCPUs (AMD EPYC).", "Together these used 1.7 vCPU-hours."]}}